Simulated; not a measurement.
{"formula": "La2Ni15Rh2", "space_group": "R-3m", "property": "Bader charges", "method": {"name": "r²SCAN, with Bader's analysis of the density", "program": "our DFT code", "known_error": "In our tests on over 100 crystals, our DFT code's and VASP's mean charges of an element differed by 0.01 e in the median, and by about 0.3 e at most, in perchlorates, where our DFT code's match a calculation with all the electrons."}, "notes": ["Sites are numbered by element in the order of the structure's list, and are given only where an element's atoms differ by 0.05 e or more.", "A Bader charge is not an oxidation state: in a salt it's usually smaller, and in an alloy it also counts how the atoms share the space.", "Our own script averages the atoms' charges, and gives any maximum of the density on a bond between two like atoms of a non-metal or metalloid to those atoms.", "Electrons between the atoms, as in an electride, count as an atom's unless the density has a maximum there.", "The remaining notes are on the crystal's structure and ground state.", "r²SCAN can give a metal moments that are too large, or that the real one lacks, and can choose the wrong order."], "caution": "The crystal's structure or ground state is in some doubt; see the notes after the results.", "values": {"mean_charges_e": {"La": 1.49, "Ni": -0.15, "Rh": -0.33}, "charges_of_unlike_sites_e": {"Ni1": -0.11, "Ni2": -0.12, "Ni3": -0.21}, "mean_basin_volumes_Å3": {"La": 18.9, "Ni": 12.1, "Rh": 15.1}}, "structure": {"cell": {"a": 8.42, "c": 12.195}, "sites": [["La", "6c", 0, 0, 0.343], ["Ni", "9d", 0.5, 0, 0.5], ["Ni", "18f", 0.2884, 0, 0], ["Ni", "18h", 0.1661, 0.8339, 0.1763], ["Rh", "6c", 0, 0, 0.1035]], "relaxed_in": "r²SCAN", "starting_structure": "a calculated one from the Alexandria database"}, "ground_state": {"method": "r²SCAN", "program": "our DFT code", "energy_above_hull_meV_per_atom": 46, "magnetic_order": "ferromagnetic"}, "notes_on_the_results": {"notes": ["The remaining notes are on the crystal's structure and ground state.", "The ground state leaves out spin–orbit coupling, which is strong on Rh, and can change or remove the moments, and with them the order and any gap."]}, "run_times": {"this_property": ["Our DFT code, r²SCAN single point with Bader charges (19 atoms, 400 k-points, spin-polarised): 2.3 min on 16 vCPUs (Intel Xeon)."]}}